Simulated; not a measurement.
{"formula": "NdTeO3Br", "space_group": "P4/nmm", "property": "lattice thermal conductivity", "of": {"temperature_K": 300}, "method": {"name": "harmonic phonons by finite displacements in r²SCAN+rVV10", "program": "Our DFT code for the forces and phonopy 4.13 for the interpolation, with our own scripts for the force constants and sums", "known_error": "In our tests of r²SCAN, 11 of 136 crystals with a measured structure had an imaginary mode, and in 7 crystals whose lowest mode was at 20i to 73i cm⁻¹, VASP's lay within 9 cm⁻¹ of it."}, "notes": ["Our tests of these vibrations against measurement had no crystal with a partly filled 4f shell in the core.", "The values leave out spin–orbit coupling.", "The remaining notes are on the crystal's structure and ground state.", "Nd is calculated as trivalent, with its 4f electrons held in the core, so their moment and levels are left out. Its PAW file is pslibrary's, regenerated with an added f projector that was set by agreement with VASP.", "The ground state's values with spin–orbit coupling are our DFT code's without it, plus the changes that VASP finds in r²SCAN, since our DFT code can't add it with our PAW files that hold 4f electrons in the core."], "caution": "Some of these results are doubtful; see the notes after them.", "structure": {"origin_choice": 2, "cell": {"a": 3.881, "c": 26.481}, "sites": [["Nd", "2c", 0.25, 0.25, 0.0471], ["Nd", "2c", 0.25, 0.25, 0.709], ["Te", "2c", 0.25, 0.25, 0.2056], ["Te", "2c", 0.25, 0.25, 0.3867], ["Br", "2c", 0.25, 0.25, 0.5488], ["Br", "2c", 0.25, 0.25, 0.8916], ["O", "2a", 0.75, 0.25, 0], ["O", "2c", 0.25, 0.25, 0.2803], ["O", "4f", 0.75, 0.25, 0.2239], ["O", "4f", 0.75, 0.25, 0.3518]], "relaxed_in": "r²SCAN+rVV10", "starting_structure": "a calculated one from the Materials Project"}, "values": {"conductivity_W_per_m_K": null}, "ground_state": {"method": "r²SCAN+rVV10", "program": "our DFT code", "energy_above_hull_meV_per_atom": 102, "magnetic_order_without_4f_moments": "none"}, "notes_on_the_results": {"notes": ["No conductivity was calculated, since the Boltzmann equation needs every phonon to be real.", "There are imaginary modes at 6 of the 6 wavevectors that were calculated. The lowest calculated mode is 147i cm⁻¹ at Γ. It has 62% of its kinetic energy on Te, 22% on Br and 16% on O, and moves the atoms mostly perpendicular to c. So the crystal would distort at 0 K, unless zero-point motion prevents it. Heat can make such a structure stable, which harmonic phonons can't show.", "The remaining notes are on the crystal's structure and ground state.", "Another structure of this formula, one built by analogy with a form of HoTeClO₃, in space group Pnma, lies 85 meV per atom below the crystal.", "At its size, the gap in r²SCAN+rVV10 is typically 20 to 40% too narrow, by our tests, and can be under half the real one."]}, "run_times": {"this_property": ["Our DFT code, r²SCAN+rVV10 single point, 68 runs: from 34 s (24 atoms, 256 k-points) to 4.0 min (48 atoms, 128 k-points) on 16 vCPUs (AMD EPYC), summing to 3.0 h.", "Our DFT code, r²SCAN DFPT permittivity and Born charges with their ground state (24 atoms, 64 k-points, 1,296-point k-mesh for the field's response in a reduced basis): 7.1 min on 16 vCPUs (AMD EPYC).", "phonopy, phonon spectrum and thermal properties from given force constants (24 atoms): 5 s on 4 vCPUs (AMD EPYC).", "phonopy, phonon density of states from given force constants (24 atoms): 3 s on 4 vCPUs (AMD EPYC).", "Together these used 49 vCPU-hours."]}}